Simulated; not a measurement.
{"formula": "SrHfN2", "space_group": "R-3m", "property": "point defect", "of": {"defect": "Hf on Sr's site"}, "method": {"name": "HSE06 supercell at one k-point, with the atoms held where r²SCAN left them after a search in PBEsol, and corrected for its size", "program": "VASP 6.6.1, with our DFT code for the band gap and the permittivities, and pydefect 0.10.1 for the correction", "known_error": "This sort of defect wasn't checked systematically, but donors' levels deeper than 0.1 eV were 0.3 eV from measured ones on average, and anion vacancies' 0.5 eV."}, "notes": ["Charges from +2 to 0 were calculated, in a supercell of 64 atoms whose images lie 9.7 Å apart. There, at one mean-value k-point, away from Γ, VASP relaxed ten defect structures with PBEsol, and then, with r²SCAN, the best at each charge that the defect held. A relaxation stops, often at its first step in the second functional, once it is predicted to gain under 4 meV more in the first or 8 meV in the second, and that gain is counted. One that runs out of steps may have up to 50 meV left. The size correction (after Kumagai and Oba) uses a static permittivity of 39 to 143 by axis.", "Only the nearest neighbours are listed, so longer bonds may be left out.", "A shallow level's depth isn't the hybrid's own, since the model takes its mass and permittivity from the study in r²SCAN.", "The remaining notes are on the crystal's structure and ground state.", "A real form can lie above another if it is made at high pressure or temperature. DFT can also misrank two forms, as r²SCAN puts rutile above anatase, and hcp Co above bcc."], "caution": "Some of these results are doubtful; see the notes after them.", "structure": {"cell": {"a": 3.341, "c": 17.712}, "sites": [["Sr", "3a", 0, 0, 0], ["Hf", "3b", 0, 0, 0.5], ["N", "6c", 0, 0, 0.2328]], "relaxed_in": "r²SCAN", "starting_structure": "a calculated one from the Materials Project"}, "values": {"host_band_gap_eV": 1.19, "stable_charges": [2, 1, 0], "further_charges_may_be_stable": true, "transition_levels": [{"charges": "+2/+1", "above_valence_band_eV": 1.19, "below_conduction_band_eV": 0.0, "kind": "shallow donor"}, {"charges": "+1/0", "above_valence_band_eV": 1.19, "below_conduction_band_eV": 0.0, "kind": "shallow donor"}]}, "ground_state": {"method": "r²SCAN", "program": "our DFT code", "energy_above_hull_meV_per_atom": 17, "magnetic_order": "none"}, "notes_on_the_results": {"notes": ["VASP then ran HSE06 on two of the defect's structures and on the perfect cell, with the atoms held. Those are the states that were stable in r²SCAN or might become so, with any other spin that lay lowest in PBEsol but that neither of the two could hold, and the hybrid hasn't tested any other charge. The valence-band top is the perfect cell's highest level, moved by r²SCAN's step from its k-point to the true top, and the gap of 1.2 eV is HSE06's by our DFT code. These values leave out spin–orbit coupling, which narrows the ground state's gap by 0.04 eV.", "As the Fermi level rises through the gap, the defect's charge goes from +2 to +1, then 0. (+2/+1) is shallow: no deeper state of its electron was found, and a hydrogen-like model with a calculated band mass of 0.29 free-electron masses binds it by under 0.01 eV. (+1/0) is shallow: no deeper state of its electron was found, and a hydrogen-like model with a calculated band mass of 0.29 free-electron masses binds it by under 0.01 eV. No negative state was found to be stable in the gap.", "Counting from the valence-band top, the study from r²SCAN's energies, in the same gap, has (+2/+1) shallow, under 0.01 eV from the conduction-band bottom by a hydrogen-like model; (+1/0) shallow, under 0.01 eV from the conduction-band bottom by a hydrogen-like model.", "At a charge of +2, it has 6 N at 2.07 to 2.77 Å, where Sr had 6 N at 2.63 Å.", "In HSE06 some of the charge is in a band at a charge of +1, so that state is left out.", "Where Hf has a partly filled d or f shell, its levels are less sure, since its structures and spins come from semilocal functionals, and a hybrid too can misplace such a shell. No run was made at a negative charge, since the search stops where PBEsol shows no level of the defect's own for more electrons, so such a state isn't ruled out.", "These further numbers aren't settled. A state at a charge of +1 isn't counted, since some of the charge is in a band. If it is counted, then by HSE06's own states, at +2 and +1, (+2/+1) lies 0.69 eV inside the conduction band. The energy of so spread an electron depends on the cell. At its one k-point, the perfect crystal's lowest empty level lies 0.82 eV above the conduction-band bottom, and the electron gains up to 0.14 eV by exchange with itself.", "The remaining notes are on the crystal's structure and ground state.", "The crystal lies 17 meV per atom above another structure of this formula, one from the Materials Project in space group P4/nmm.", "At its size, the gap in r²SCAN is typically 20 to 40% too narrow, by our tests, and can be under half the real one."]}, "run_times": {"this_property": ["Our DFT code, r²SCAN single point (4 atoms, 196 k-points): 7 s on 4 vCPUs (Intel Xeon).", "Our DFT code, HSE06 single point (4 atoms, 256 k-points): 21 s on 16 vCPUs (AMD EPYC).", "Our DFT code, r²SCAN single point with band energies (4 atoms, 432 k-points, bands at 4 k-points): 10 s on 4 vCPUs (Intel Xeon).", "Our DFT code, r²SCAN DFPT Γ-point phonons, permittivity and Born charges with their ground state (4 atoms, 400 k-points, 1,350-point k-mesh for the density and further k-points of its own for the field's response): 3.5 min on 4 vCPUs (AMD EPYC).", "pydefect, finite-size charge corrections, 9 runs: 2 to 3 s each on 4 vCPUs, summing to 20 s.", "Its runs, timed or not, include those on the perfect crystal, and the semilocal search for the defect's structures."]}}